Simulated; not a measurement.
{"formula": "Ba3In2", "space_group": "I4/mmm", "property": "magnetic ground state among collinear orders", "method": {"name": "r²SCAN", "program": "dft", "known_error": "On metals with no moment on V to Ni or in an f shell in our tests, it told rightly whether a magnet has a net moment or is an antiferromagnet in 4 of 7, gave moments to 7 of 18 that have no magnetic order, and made weak magnets' moments several times too large. Its competing phases and elements may have used any of our builds. Put on one zero, their energies agreed within 0.13 meV per atom in nine of ten, but about one magnetic run in fifty ended in another state."}, "notes": ["The moments are spins alone, and a site's is that within a sphere whose radius is about 0.4 of its atom's shortest bond.", "A label such as Ba2 counts that element's sites, in the structure's order."], "caution": "Some of these results are doubtful; see the notes after them.", "values": {"magnetic_order": "antiferromagnetic", "kind_of_order_is_decided_in_this_method": true, "net_moment_μB_per_formula_unit": 0.0, "site_moments_μB": {"Ba2": [0.03, -0.03], "In": [0.3, -0.3]}, "list_of_orders": [{"order": "the ground state's order (spins opposed in all of the In–In pairs at 4.05 Å)", "energy_meV_per_magnetic_atom": -12.5}, {"order": "parallel spins (no moment on In)", "energy_meV_per_magnetic_atom": 0}, {"order": "no moments", "energy_meV_per_magnetic_atom": 10.9}]}, "structure": {"cell": {"a": 4.295, "c": 24.356}, "sites": [["Ba", "2a", 0, 0, 0], ["Ba", "4e", 0, 0, 0.1697], ["In", "4e", 0, 0, 0.4126]], "relaxed_in": "r²SCAN", "starting_structure": "a calculated one from the Alexandria database"}, "ground_state": {"method": "r²SCAN", "program": "dft", "energy_above_hull_meV_per_atom": 36}, "notes_on_the_results": {"notes": ["By their coarse meshes of k-points, the list's energies can be several meV off.", "Another structure of this formula, one built by analogy with a form of Ba₃Sn₂, in space group P4_32_12, lies 33 meV per atom below the crystal.", "Spins are opposed in all of the In–In pairs at 4.26 Å and in all at 4.29 Å. Only some starts reach its moments, and DFT often gives such a metal moments that the real one lacks, so this one's may not be real.", "This is the lowest state found from seven collinear starts. The list's distances and energies, per In, are from rougher runs with fewer k-points, on the structure relaxed from parallel spins. With the two compared states relaxed and with the full k-points, this state lies 23 meV per In below parallel spins."]}}